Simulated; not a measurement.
{"series": "Defects on N's site in GaN, at a charge of 0, as scatterers of heat", "what_changes": "the guest", "about": "These values are gathered from the members' own records, and the series may have further members that aren't given here. A pair of members is compared in the methods that have both. The methods disagree on it if two put it in opposite orders, each by more than any stated margin, and it's otherwise too close to tell if one is within that margin. Signs are counted likewise. A percentage is null where the mean size is within the margin. Agreement between methods doesn't show that they're right.", "quantities": [{"quantity": "the thermal resistivity that 1e20 defects per cm³ add at 300 K, in m K/kW", "methods_and_checks": ["Each value is from VASP's force constants in that method, our T-matrix for one defect, and phono3py's Boltzmann equation, with our own sum over the three lowest branches. HSE06 and PBEsol take part of their force constants from r²SCAN, so the three aren't independent. Scattering by free carriers is left out, and for dopants that give them the measured added resistivity is typically four times r²SCAN's. For other impurities r²SCAN's is typically off by a factor of 1.6, either way. Both missed our pass mark of 1.5. Defects nearly always lower the conductivity, so the tally of signs says little here."], "members": [{"member": "H", "note": "In r²SCAN the guest has moved 1.2 Å off the site of the N that it replaces, so it isn't a plain substitution, and is more like an interstitial beside a vacancy.", "r²SCAN": 8.45, "HSE06": 8.02, "PBEsol": 8.51}, {"member": "F", "note": "It's rough in r²SCAN and HSE06, for a reason that its own record gives. In r²SCAN the guest has moved 1.0 Å off the site of the N that it replaces, so it isn't a plain substitution, and is more like an interstitial beside a vacancy.", "r²SCAN": 9.27, "HSE06": 8.86, "PBEsol": 8.89}, {"member": "Si", "r²SCAN": 8.95, "HSE06": 9.55, "PBEsol": 8.93}, {"member": "P", "r²SCAN": 2.0, "HSE06": 2.0, "PBEsol": 2.25}, {"member": "As", "r²SCAN": 3.91, "HSE06": 3.84, "PBEsol": 4.23}], "agreement": {"all methods": {"on_each_member's_sign": {"agree": 5, "disagree": 0}, "on_each_pair's_order": {"agree": 9, "disagree": 1}}, "HSE06 against r²SCAN": {"on_each_member's_sign": {"agree": 5, "disagree": 0}, "on_each_pair's_order": {"agree": 9, "disagree": 1}, "mean_difference": -0.062, "mean_absolute_difference_as_percent_of_the_mean_size": 4.6, "mean_absolute_difference_in_changes_between_members_as_percent_of_their_mean_size": 12.6}, "PBEsol against r²SCAN": {"on_each_member's_sign": {"agree": 5, "disagree": 0}, "on_each_pair's_order": {"agree": 9, "disagree": 1}, "mean_difference": 0.046, "mean_absolute_difference_as_percent_of_the_mean_size": 3.2, "mean_absolute_difference_in_changes_between_members_as_percent_of_their_mean_size": 8.5}}}, {"quantity": "the fall in the conductivity, as a mean over directions, at 300 K with 1e20 defects per cm³, in per cent", "methods_and_checks": ["Each value is from VASP's force constants in that method, our T-matrix for one defect, and phono3py's Boltzmann equation, with our own sum over the three lowest branches. HSE06 and PBEsol take part of their force constants from r²SCAN, so the three aren't independent. Scattering by free carriers is left out, and for dopants that give them the measured added resistivity is typically four times r²SCAN's. For other impurities r²SCAN's is typically off by a factor of 1.6, either way. Both missed our pass mark of 1.5. Defects nearly always lower the conductivity, so the tally of signs says little here."], "members": [{"member": "H", "note": "In r²SCAN the guest has moved 1.2 Å off the site of the N that it replaces, so it isn't a plain substitution, and is more like an interstitial beside a vacancy.", "r²SCAN": 66.6, "HSE06": 65.3, "PBEsol": 65.3}, {"member": "F", "note": "It's rough in r²SCAN and HSE06, for a reason that its own record gives. In r²SCAN the guest has moved 1.0 Å off the site of the N that it replaces, so it isn't a plain substitution, and is more like an interstitial beside a vacancy.", "r²SCAN": 68.7, "HSE06": 67.5, "PBEsol": 66.3}, {"member": "Si", "r²SCAN": 67.9, "HSE06": 69.1, "PBEsol": 66.3}, {"member": "P", "r²SCAN": 32.0, "HSE06": 31.9, "PBEsol": 33.2}, {"member": "As", "r²SCAN": 48.0, "HSE06": 47.4, "PBEsol": 48.3}], "agreement": {"margin": 1.0, "all methods": {"on_each_member's_sign": {"agree": 5, "disagree": 0}, "on_each_pair's_order": {"agree": 7, "disagree": 0, "too_close_to_tell": 3}}, "HSE06 against r²SCAN": {"on_each_member's_sign": {"agree": 5, "disagree": 0}, "on_each_pair's_order": {"agree": 9, "disagree": 0, "too_close_to_tell": 1}, "mean_difference": -0.4, "mean_absolute_difference_as_percent_of_the_mean_size": 1.6, "mean_absolute_difference_in_changes_between_members_as_percent_of_their_mean_size": 6.5}, "PBEsol against r²SCAN": {"on_each_member's_sign": {"agree": 5, "disagree": 0}, "on_each_pair's_order": {"agree": 7, "disagree": 0, "too_close_to_tell": 3}, "mean_difference": -0.76, "mean_absolute_difference_as_percent_of_the_mean_size": 2.4, "mean_absolute_difference_in_changes_between_members_as_percent_of_their_mean_size": 9.8}}}, {"quantity": "the guest's mean stiffness against being moved alone, as a change in per cent from that of the atom that it replaces", "methods_and_checks": ["Each value is from VASP's force constants in that method, our T-matrix for one defect, and phono3py's Boltzmann equation, with our own sum over the three lowest branches. HSE06 and PBEsol take part of their force constants from r²SCAN, so the three aren't independent. Scattering by free carriers is left out, and for dopants that give them the measured added resistivity is typically four times r²SCAN's. For other impurities r²SCAN's is typically off by a factor of 1.6, either way. Both missed our pass mark of 1.5."], "members": [{"member": "H", "note": "In r²SCAN the guest has moved 1.2 Å off the site of the N that it replaces, so it isn't a plain substitution, and is more like an interstitial beside a vacancy.", "r²SCAN": -72.0, "HSE06": -73.0, "PBEsol": -72.0}, {"member": "F", "note": "It's rough in r²SCAN and HSE06, for a reason that its own record gives. In r²SCAN the guest has moved 1.0 Å off the site of the N that it replaces, so it isn't a plain substitution, and is more like an interstitial beside a vacancy.", "r²SCAN": -61.0, "HSE06": -62.0, "PBEsol": -62.0}, {"member": "Si", "r²SCAN": -6.0, "HSE06": -8.0, "PBEsol": -5.0}, {"member": "P", "r²SCAN": 13.0, "HSE06": 12.0, "PBEsol": 13.0}, {"member": "As", "r²SCAN": 13.0, "HSE06": 13.0, "PBEsol": 13.0}], "agreement": {"margin": 2.0, "all methods": {"on_each_member's_sign": {"agree": 5, "disagree": 0}, "on_each_pair's_order": {"agree": 9, "disagree": 0, "too_close_to_tell": 1}}, "HSE06 against r²SCAN": {"on_each_member's_sign": {"agree": 5, "disagree": 0}, "on_each_pair's_order": {"agree": 9, "disagree": 0, "too_close_to_tell": 1}, "mean_difference": -1.0, "mean_absolute_difference_as_percent_of_the_mean_size": 3.0, "mean_absolute_difference_in_changes_between_members_as_percent_of_their_mean_size": 1.6}, "PBEsol against r²SCAN": {"on_each_member's_sign": {"agree": 5, "disagree": 0}, "on_each_pair's_order": {"agree": 9, "disagree": 0, "too_close_to_tell": 1}, "mean_difference": 0.0, "mean_absolute_difference_as_percent_of_the_mean_size": 1.2, "mean_absolute_difference_in_changes_between_members_as_percent_of_their_mean_size": 1.6}}}]}